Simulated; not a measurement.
{"formula": "AlAs", "space_group": "F-43m", "property": "thermal expansion", "method": {"name": "the quasi-harmonic approximation to first order (Grüneisen's relation), by finite displacements in r²SCAN", "program": "The DFT code for the forces and stresses, with our own scripts for the phonons and their sums", "known_error": "In our test of r²SCAN on 31 insulators without moments, mostly simple and all bonded in three dimensions, the mean coefficient near 300 K was typically 9% from the measured one, and nine in ten were within 20%."}, "notes": ["The phonons are frozen waves at 6 special wavevectors, in supercells of up to 12 atoms, with the crystal pulled and pushed by up to 0.8%.", "The modes and the stiffness are kept as at 0 K, so above 300 K a real crystal's coefficient usually rises further than these do.", "The full quasi-harmonic approximation, which lets the crystal soften as it swells, tends to overshoot in insulators. Here it takes each frequency as a straight line in the strain, which raised its value by 1 to 8% in our test on seven cubic crystals.", "In our test, a finer set of wavevectors typically moved the Grüneisen parameter of a group of modes by under 0.1, but by up to 0.4, and its mean frequency by up to 6%.", "Left out are defects, melting and other changes of phase, and any anharmonicity beyond the modes' shift with strain.", "A mean coefficient is over the directions, and at one temperature unless a range is named. The bulk moduli are Reuss's bound. Those at 0 and 300 K are the static lattice's at those temperatures' volumes, so they have only the softening that comes from swelling. The modes are grouped by frequency, and their Grüneisen parameters are weighted by heat capacity. Those, the thermal pressures and any compliances are at the volume of 0 K with zero-point motion, and the mean coefficient is the thermal pressure over three times the modulus there.", "The remaining notes are on the crystal's structure and ground state.", "The gap in r²SCAN is typically 20 to 30% too narrow, by our tests."], "values": {"mean_linear_expansion_at_300_K_1e-6_per_K": 4.5, "mean_linear_expansion_by_temperature_1e-6_per_K": {"100 K": 0.8, "200 K": 3.4, "300 K": 4.5, "400 K": 5.0, "500 K": 5.2, "700 K": 5.4, "1000 K": 5.5, "1300 K": 5.6}, "mean_linear_expansion_from_300_to_1000_K_1e-6_per_K": 5.3, "fully_quasi_harmonic_expansion_at_300_K_1e-6_per_K": 4.6, "mean_gruneisen_parameter_at_300_K": 0.63, "mean_frequency_by_third_of_the_modes_cm-1": {"lowest": 104, "middle": 259, "highest": 355}, "gruneisen_parameter_by_third_of_the_modes": {"lowest": -0.4, "middle": 1.2, "highest": 1.3}, "part_of_mean_expansion_by_third_of_the_modes_1e-6_per_K": {"lowest": -1.0, "middle": 2.8, "highest": 2.7}, "thermal_pressure_at_300_K_MPa_per_K": 1.0, "zero_point_swelling_percent_of_volume": 0.43, "volume_at_300_K_Å3_per_atom": 23.03, "density_at_300_K_g_per_cm3": 3.67, "static_bulk_modulus_GPa": 76, "bulk_modulus_at_0_K_GPa": 75, "bulk_modulus_at_300_K_GPa": 74, "heat_capacity_at_constant_pressure_at_300_K_J_per_K_mol_atoms": 22.0, "specific_heat_at_300_K_J_per_g_K": 0.432}, "measured": ["The measured bulk modulus is 74 ± 4 GPa, by x-ray diffraction under pressure (Greene et al., Physical Review Letters, 1994).", "The measured heat capacity is 21.6 J/(K·mol of atoms), at 300 K (quoted by Adachi, Properties of Semiconductor Alloys, 2009).", "Another published value of the heat capacity is 22.9 J/(K·mol of atoms), at 300 K (quoted by Nath et al., arXiv:1603.06924, 2016).", "The measured linear thermal expansion is 4.28 × 10⁻⁶/K, at 300 K (quoted by Adachi, Properties of Semiconductor Alloys, 2009).", "Measured: Grüneisen parameter 0.66 (high-temperature value, thermal expansion).", "Measured: bulk modulus 74 GPa (zincblende).", "Measured: bulk modulus 77 GPa (zincblende).", "Measured: density 3.76 g/cm³ (zincblende).", "Measured: density 3.76 g/cm³ (zincblende, calculated from lattice parameter).", "Measured: heat capacity 46.8 J/(mol K) (300 K, listed as cv).", "Measured: heat capacity 45.8 J/(mol K) (300 K).", "Measured: heat capacity 43.2 J/(mol K) (300 K, handbook value).", "Measured: linear thermal expansion coefficient 5.2 10⁻⁶/K (sphalerite, 300 to 1100 K, mean, from lattice parameter data).", "Measured: volume 22.67 Å³/atom (diffraction)."], "structure": {"cell": {"a": 5.678}, "sites": [["Al", "4a", 0, 0, 0], ["As", "4c", 0.25, 0.25, 0.25]], "relaxed_in": "r²SCAN", "starting_structure": "a measured one from the Crystallography Open Database"}, "ground_state": {"method": "r²SCAN", "program": "dft", "energy_above_hull_meV_per_atom": 0, "magnetic_order": "none"}, "notes_on_the_results": {"notes": ["The wavevectors were chosen by the learned potentials PET-OMAD and PET-MAD, which give 3.7 and 5.0 × 10⁻⁶/K for the mean coefficient, on structures that the potentials relaxed and DFT didn't. In our tests such a set typically missed a denser one's mean coefficient by 1%, and one time in ten by 4%.", "Modes with a negative Grüneisen parameter, which stiffen as the crystal swells, take 1.1 × 10⁻⁶/K from the mean coefficient, which is 20% of what the rest adds. They lie at 100 cm⁻¹ on average, with 74% of their kinetic energy on As.", "In DFT the crystal passes our test of stability at the wavevectors that give these numbers, near the volume that zero-point motion gives it. It is stable throughout the zone in the learned potentials PET-OMAD, PET-MAD and PET-OMat, on structures that the potentials relaxed and DFT didn't.", "A separate calculation of its harmonic spectrum, by frozen waves, found no imaginary mode at its own wavevectors."]}, "run_times": {"this_property": ["The learned potential PET-OMAD, relaxation, and quasi-harmonic phonons in supercells (2-atom unit cell): 17 s on 4 vCPUs (AMD EPYC).", "The learned potential PET-MAD, relaxation, and quasi-harmonic phonons in supercells (2-atom unit cell): 24 s on 4 vCPUs (AMD EPYC).", "The learned potential PET-OMat, relaxation, and quasi-harmonic phonons in supercells (2-atom unit cell): 17 s on 4 vCPUs (AMD EPYC).", "r²SCAN single point, 24 runs: from 1 s (2 atoms, 8×8×8 k-mesh) to 48 s (12 atoms, 96 k-points) on 4 vCPUs (Intel Xeon), summing to 10 min.", "r²SCAN single point, 20 runs (12 atoms): from 9 s (100 k-points) to 24 s (96 k-points) on 16 vCPUs (Intel Xeon), summing to 3.6 min.", "Together these used 1.7 vCPU-hours."]}}